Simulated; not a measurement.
{"formula": "SrCrN3", "space_group": "P2_1/m", "property": "relaxed structure and formation energy", "method": {"name": "r²SCAN", "program": "dft", "known_error": "On magnetic metals in our tests, it missed measured formation enthalpies by 0.08 eV per atom and volumes by 2% on average. Its competing phases and elements may have used any of our builds. Put on one zero, their energies agreed within 0.13 meV per atom in nine of ten, but about one magnetic run in fifty ended in another state."}, "notes": ["The hull is built from a list of measured and predicted phases of these elements, in the same method. Most of those were relaxed by a learned potential and then loosely by DFT, which in a few left the potential's cell as it was.", "In our tests the cohesive energies of 22 transition metals missed by 0.4 eV per atom on average, and a compound carries its elements' errors in proportion.", "The states at the Fermi level are averaged over about 0.1 eV.", "A label such as N1 counts that element's sites, in the structure's order.", "The formation energy is relative to fcc Sr (ferromagnetic in r²SCAN, unlike the real metal; the moments lower that metal by about 8 meV per Sr atom), antiferromagnetic bcc Cr and N₂ molecules.", "r²SCAN can give a metal moments that are too large, or that the real one lacks, and can choose the wrong order."], "caution": "Some of these results are doubtful; see the notes after them.", "structure": {"cell": {"a": 4.095, "b": 5.594, "c": 6.178, "beta": 104.11}, "sites": [["Sr", "2e", 0.383, 0.25, 0.7352], ["Cr", "2e", 0.0919, 0.25, 0.182], ["N", "2a", 0, 0, 0], ["N", "2e", 0.5102, 0.25, 0.3395], ["N", "2e", 0.8339, 0.25, 0.3939]], "relaxed_in": "r²SCAN", "before_relaxation": {"source": "a calculated one from the Alexandria database", "space_group": "P2_1/m", "cell": {"a": 4.135, "b": 5.62, "c": 6.223, "beta": 105.07}, "sites": [["Sr", "2e", 0.3801, 0.25, 0.7385], ["Cr", "2e", 0.094, 0.25, 0.1833], ["N", "2a", 0, 0, 0], ["N", "2e", 0.5142, 0.25, 0.3398], ["N", "2e", 0.8371, 0.25, 0.3919]]}}, "values": {"formation_energy_eV_per_atom": -0.716, "energy_above_hull_meV_per_atom": 116, "cohesive_energy_eV_per_atom": 4.65, "band_gap_eV": 0.0, "states_at_fermi_level_per_eV_per_atom": 0.13, "unenhanced_sommerfeld_coefficient_mJ_per_K2_per_mol_of_atoms": 0.3, "density_g_per_cm3": 4.4, "volume_Å3_per_atom": 13.72, "magnetic_order": "ferromagnetic", "kind_of_order_is_decided_in_this_method": true, "net_moment_μB_per_formula_unit": 1.0, "dimensions_of_bonding": 3, "is_polar": false, "nearest_neighbours_Å": {"N–N": 1.29, "Cr–N": 1.75, "Sr–N": 2.62}, "neighbours": {"Sr": "10 N at 2.62 to 3.00 Å [1 more N at 3.12 Å]", "Cr": "4 N (1 at 1.75, 2 at 1.78 and 1 at 1.87 Å) [CrN₄ tetrahedron, angles 104 to 112°]", "N1": "2 Cr at 1.78 Å (180° apart) and 4 Sr (2 at 2.89 and 2 at 3.00 Å)", "N2": "1 N at 1.29 Å, 1 Cr at 1.75 Å (N–N–Cr 162°) and 3 Sr (1 at 2.62 and 2 at 2.89 Å)", "N3": "1 N at 1.29 Å, 1 Cr at 1.87 Å (N–N–Cr 123°) and 3 Sr (1 at 2.68 and 2 at 2.98 Å)"}, "shortest_distances_of_other_pairs_Å": {"Sr–Cr": 3.26, "Cr–Cr": 3.55}, "lowest_mixture_of_other_formulas": [{"formula": "Sr2CrN3", "space_group": "P-1", "share_of_atoms": 0.6, "formation_energy_eV_per_atom": -1.094}, {"formula": "N2", "space_group": "Pa-3", "share_of_atoms": 0.2, "formation_energy_eV_per_atom": -0.016, "structure_is_from": "the Materials Project"}, {"formula": "CrN", "space_group": "Fm-3m", "share_of_atoms": 0.2, "formation_energy_eV_per_atom": -0.862, "structure_is_from": "the Materials Project"}], "energy_above_that_mixture_meV_per_atom": 116}, "notes_on_the_results": {"notes": ["DFT reaches this structure both by itself and after a learned potential has taken the relaxation's first steps. No distortion of lower symmetry was looked for, except any that an order of spins or orbitals brings, so the crystal may be unstable against one.", "Through its 10 N, Sr shares edges with 10 Sr and 7 Cr, and corners with 4 Sr. Through its 4 N, Cr shares edges with 7 Sr, and corners with 2 Cr (Cr–N–Cr 180°).", "Another structure of this formula, one built by analogy with a form of SrWN₃, in space group P1, lies 99 meV per atom above the crystal.", "It has no gap, as the valence and conduction bands overlap, by at least 0.48 eV.", "Its bands, in r²SCAN, touch or overlap only slightly, and that functional can close a real gap."]}, "run_times": {"relaxation_and_ground_state": ["The learned potential PET-OMat, first guess at the structure, which DFT may not use (10 atoms): 10 s on 4 vCPUs (Intel Xeon).", "r²SCAN single point, 3 runs (10 atoms): from 12 s (72 k-points, spin-polarised) to 14 s (320 k-points, light settings) on 4 vCPUs (AMD EPYC), summing to 38 s.", "r²SCAN single point, 29 runs (spin-polarised): from 8 s (10 atoms, 320 k-points, light settings) to 3.3 min (40 atoms, 192 k-points) on 16 vCPUs (AMD EPYC), summing to 11 min.", "r²SCAN relaxation, 6 runs (spin-polarised): from 11 s (10 atoms, 120 k-points, 6 steps) to 4.7 min (40 atoms, 90 k-points, 11 steps) on 16 vCPUs (AMD EPYC), summing to 7.5 min.", "r²SCAN single point with band energies, 4 runs (10 atoms, 768 k-points, spin-polarised): from 17 s (bands at 39 k-points) to 27 s (bands at 465 k-points) on 16 vCPUs (AMD EPYC), summing to 85 s.", "Together these used 5.4 vCPU-hours."]}}